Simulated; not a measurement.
{"subject": "Diffusion of Sn in place of Al, with one Al vacancy, along the Σ3 (112)[1-10] symmetric tilt boundary of RhAl (CsCl type)", "series": ["Vacancies, alone or with a guest, diffusing along the Σ3 (112)[1-10] symmetric tilt boundary of RhAl (CsCl type), in which the moving element changes", "Diffusion of Sn in place of Al, with one Al vacancy, along grain boundaries of RhAl (CsCl type), in which the boundary changes"], "method": "Plane-wave PAW r²SCAN, at a cutoff of 450 eV, with no spin–orbit coupling, zero-point energy, tunnelling or entropy. The periodic cell has 192 sites and one defect, 9.9 Å from its images. Its size is fixed, as are the atoms at its second boundary, 14.8 Å away. The perfect crystal's cell has 128 sites, and meshes that are about as dense. A learned potential proposed the defect's forms and the hops between them, some of several atoms at once, within about 4.5 Å of the boundary. An optimiser of ours then relaxed on r²SCAN's forces the forms that might be lowest, and the forms and saddles of the lowest routes, aiming at 0.03 eV/Å, on 4 k-points and with a Gaussian smearing of 0.25 eV. Those runs had no spin. It passed by those of the host's hops that the potential, corrected by the case's DFT results, put about 0.3 eV or more under their route's top. Hops in which atoms pass from site to site in a ring round the cell, or that take an antisite about half its width from the rest of the defect, were left out. Each relaxed hop was traced from end to end, in steps that move no atom by more than about 1 Å, so a short one may have no points but its ends and its top. No frequencies were calculated. Each energy is a single point on 22 k-points, with a search for lower electronic states, extrapolated from a smearing of 0.15 eV. There the program solves a few k-points and interpolates to the rest, and the search's trials take a coarser mesh. The other methods are such single points on r²SCAN's deciding structures, on 22 k-points, scaled to their own volume of RhAl: PBEsol (360 eV, lengths × 0.9977) and RPBE (360 eV, lengths × 1.0142). Lengths, charges and moments are r²SCAN's. A route is a chain of hops that carries Sn on without end, at least partly along the named direction, and its migration barrier is its highest point over that defect's lowest form. A guest and its vacancy or extra atom travel together, within about half the cell's width, so routes on which they part are left out. Of the host's atoms only Al was sent from site to site, so forms and routes with antisites weren't sought, though any that turned up count. They could raise or lower the barrier. Each migration barrier counts from the lowest state in its own cell, so where the boundary binds the mover it can have a higher one than the crystal and still carry more.", "known_errors": "In random cases without a gap, a second search, twice as hard and on another potential, changed the easiest direction's value by 0.03 eV on average (2% of the mean value), and by over 0.1 eV in 4 of 32, and the other direction's by 0.02 eV on average (1% of the mean value), and by over 0.1 eV in 3 of 32. In tests, mostly of metals' grain boundaries, a new search in a cell of about twice the area changed the easiest direction's value by 0.15 eV on average (8% of the mean value), and by over 0.1 eV in 7 of 12, and the other direction's by 0.13 eV on average (6% of the mean value), and by over 0.1 eV in 3 of 11. One ordered boundary or interface at 0 K isn't a real one, which is more disordered and has many routes. ", "lab_check": "Too few measurements could be compared to pass or fail our migration barriers in conducting compounds. The mean error of r²SCAN was 1.56 eV for 3 loosely measured activation energies of guests in films of TiN (205% of their size, with all of ours too high). Such measurements disagree widely, and a film may have open gaps between its grains.", "clean_boundary": {"method": "r²SCAN", "crystal": "CsCl type", "sigma": 3, "disorientation_deg": 60.0, "energy_J_m2": 0.646, "excess_volume_A": 0.18, "work_of_separation_J_m2": 3.93, "roomiest_hole_radius_A": 1.9, "roomiest_hole_radius_in_the_bulk_A": 1.67, "repeat_in_coincidence_cells": 1, "found_by": "A search of 1,212 trials on interatomic potentials, ranked by the learned PET-MAD, varied the grains' slide, the boundary's number of atoms and its repeat, at the crystal's composition. r²SCAN relaxed the lowest candidates, and this is the lowest of those that ended soundly, or the simplest that ties with it."}, "in_the_perfect_crystal": [{"defect": "Sn in place of Al, with one Al vacancy", "searched": {"PET-MAD": {"starts": 20, "forms": 4, "paths": 4}, "r²SCAN": {"forms": 2, "paths": 2}}, "forms": [{"form": "A", "Sn": {"neighbours_A": {"Rh": [2.6, 2.6, 2.6, 2.6, 2.67, 2.67, 2.67, 2.67], "Al": [3.01, 3.01, 3.01, 3.01, 3.11]}, "next_atom_beyond_those_A": 4.12, "Voronoi_volume_A3": 14.4, "from_the_nearest_Al_site_A": 0.1, "Bader_charge_e": 0.73}, "emptiest_Al_site_before_it_was_emptied": {"neighbours_A": {"Rh": [2.58, 2.58, 2.58, 2.58, 2.58, 2.58, 2.58, 2.58], "Al": [2.98, 2.98, 2.98, 2.98, 2.98, 2.98]}, "next_atom_beyond_those_A": 4.21, "Voronoi_volume_A3": 13.2}, "nearest_atom_to_that_site_now_A": 2.59, "Sn_to_that_A": 2.88, "over_the_lowest_form_eV": {"r²SCAN": 0.0}}], "main_hops": [{"hop": 1, "between_forms": ["A", "A"], "atoms_that_move_A": [["Sn", 2.78]], "Sn_at_the_top": {"neighbours_A": {"Rh": [2.41, 2.41, 2.41, 2.41]}, "next_atom_beyond_those_A": 3.32, "Voronoi_volume_A3": 18.2, "Bader_charge_e": 0.92}, "top_over_its_two_ends_eV": {"r²SCAN": [2.49, 2.49]}, "top_over_the_lowest_form_eV": {"r²SCAN": 2.49}}], "lowest_route_in_any_direction": {"hops_in_a_repeat": 5, "repeat_A": 2.98, "highest_hop": 1, "migration_barrier_eV": {"r²SCAN": 2.49, "PBEsol": 2.36, "RPBE": 2.1}}}], "at_the_boundary": [{"defect": "Sn in place of Al, with one Al vacancy", "searched": {"PET-MAD": {"starts": 76, "forms": 49, "paths": 99}, "r²SCAN": {"forms": 11, "paths": 8, "further_tops_looked_at": 4}}, "forms": [{"form": "A", "Sn": {"height_A": 0.71, "neighbours_A": {"Rh": [2.58, 2.58, 2.67, 2.7, 2.87, 2.87, 3.16], "Al": [2.89, 2.89]}, "next_atom_beyond_those_A": 3.25, "Voronoi_volume_A3": 17.6, "from_the_nearest_Al_site_A": 0.63, "Bader_charge_e": 0.61}, "emptiest_Al_site_before_it_was_emptied": {"height_A": 1.34, "neighbours_A": {"Rh": [2.56, 2.56, 2.56, 2.57, 2.6, 2.64, 2.64], "Al": [2.68, 2.93, 2.93, 2.96, 3.03, 3.03]}, "next_atom_beyond_those_A": 3.73, "Voronoi_volume_A3": 13.7}, "nearest_atom_to_that_site_now_A": 2.05, "Sn_to_that_A": 2.05, "over_the_lowest_form_eV": {"r²SCAN": 0.0}}, {"form": "B", "Sn": {"height_A": 0.06, "neighbours_A": {"Rh": [2.63, 2.64, 2.67, 2.69, 2.69, 2.72, 2.74, 2.75], "Al": [2.97, 3.04, 3.07, 3.11, 3.12]}, "next_atom_beyond_those_A": 4.1, "Voronoi_volume_A3": 15.3, "from_the_nearest_Al_site_A": 0.08, "Bader_charge_e": 0.64}, "emptiest_Al_site_before_it_was_emptied": {"height_A": 1.34, "neighbours_A": {"Rh": [2.56, 2.56, 2.56, 2.57, 2.6, 2.64, 2.64], "Al": [2.68, 2.93, 2.93, 2.96, 3.03, 3.03]}, "next_atom_beyond_those_A": 3.73, "Voronoi_volume_A3": 13.7}, "nearest_atom_to_that_site_now_A": 2.45, "Sn_to_that_A": 2.96, "over_the_lowest_form_eV": {"r²SCAN": 0.32}}, {"form": "C", "Sn": {"height_A": 0.08, "neighbours_A": {"Rh": [2.61, 2.66, 2.66, 2.66, 2.67, 2.73, 2.73, 2.76], "Al": [3.07, 3.08, 3.1, 3.11, 3.12]}, "next_atom_beyond_those_A": 4.14, "Voronoi_volume_A3": 15.3, "from_the_nearest_Al_site_A": 0.09, "Bader_charge_e": 0.66}, "emptiest_Al_site_before_it_was_emptied": {"height_A": 2.48, "neighbours_A": {"Rh": [2.53, 2.53, 2.57, 2.59, 2.62, 2.62, 2.62, 2.62], "Al": [2.93, 2.93, 2.99, 2.99, 3.01, 3.03]}, "next_atom_beyond_those_A": 4.21, "Voronoi_volume_A3": 13.3}, "nearest_atom_to_that_site_now_A": 2.55, "Sn_to_that_A": 2.94, "over_the_lowest_form_eV": {"r²SCAN": 0.6}}, {"form": "D", "Sn": {"height_A": 1.19, "neighbours_A": {"Rh": [2.61, 2.63, 2.65, 2.68, 2.69, 2.71, 2.75], "Al": [2.67, 3.01, 3.03, 3.07, 3.12]}, "next_atom_beyond_those_A": 3.54, "Voronoi_volume_A3": 15.5, "from_the_nearest_Al_site_A": 0.2, "Bader_charge_e": 0.47}, "emptiest_Al_site_before_it_was_emptied": {"height_A": 0.0, "neighbours_A": {"Rh": [2.57, 2.59, 2.65, 2.65, 2.66, 2.66, 2.66, 2.66], "Al": [3.03, 3.03, 3.03, 3.03, 3.03, 3.03]}, "next_atom_beyond_those_A": 4.21, "Voronoi_volume_A3": 14.2}, "nearest_atom_to_that_site_now_A": 2.59, "Sn_to_that_A": 2.86, "over_the_lowest_form_eV": {"r²SCAN": 1.07}}, {"form": "E", "Sn": {"height_A": 2.36, "neighbours_A": {"Rh": [2.58, 2.58, 2.61, 2.63, 2.66, 2.71, 2.71, 2.74], "Al": [2.97, 2.97, 3.04, 3.04, 3.16]}, "next_atom_beyond_those_A": 4.12, "Voronoi_volume_A3": 14.7, "from_the_nearest_Al_site_A": 0.13, "Bader_charge_e": 0.71}, "emptiest_Al_site_before_it_was_emptied": {"height_A": 0.0, "neighbours_A": {"Rh": [2.57, 2.59, 2.65, 2.65, 2.66, 2.66, 2.66, 2.66], "Al": [3.03, 3.03, 3.03, 3.03, 3.03, 3.03]}, "next_atom_beyond_those_A": 4.21, "Voronoi_volume_A3": 14.2}, "nearest_atom_to_that_site_now_A": 2.62, "Sn_to_that_A": 2.9, "over_the_lowest_form_eV": {"r²SCAN": 1.37}}, {"form": "F", "Sn": {"height_A": 2.45, "neighbours_A": {"Rh": [2.58, 2.59, 2.61, 2.63, 2.64, 2.67, 2.67, 2.68], "Al": [2.99, 2.99, 3.04, 3.04, 3.07, 3.11]}, "next_atom_beyond_those_A": 4.21, "Voronoi_volume_A3": 14.0, "from_the_nearest_Al_site_A": 0.04, "Bader_charge_e": 0.74}, "emptiest_Al_site_before_it_was_emptied": {"height_A": 2.48, "neighbours_A": {"Rh": [2.53, 2.53, 2.57, 2.59, 2.62, 2.62, 2.62, 2.62], "Al": [2.93, 2.93, 2.99, 2.99, 3.01, 3.03]}, "next_atom_beyond_those_A": 4.21, "Voronoi_volume_A3": 13.3}, "nearest_atom_to_that_site_now_A": 2.51, "Sn_to_that_A": 4.93, "over_the_lowest_form_eV": {"r²SCAN": 1.43}}], "main_hops": [{"hop": 1, "between_forms": ["B", "D"], "atoms_that_move_A": [["Sn", 2.78]], "Sn_at_the_top": {"height_A": 0.57, "neighbours_A": {"Rh": [2.45, 2.5, 2.51, 2.67], "Al": [2.56]}, "next_atom_beyond_those_A": 3.15, "Voronoi_volume_A3": 18.6, "Bader_charge_e": 0.47}, "top_over_its_two_ends_eV": {"r²SCAN": [1.91, 1.15]}, "top_over_the_lowest_form_eV": {"r²SCAN": 2.22}}, {"hop": 2, "between_forms": ["A", "D"], "atoms_that_move_A": [["Al", 3.14]], "Al_at_the_top": {"height_A": 0.82, "neighbours_A": {"Rh": [2.29, 2.32, 2.46, 2.79], "Sn": [2.54]}, "next_atom_beyond_those_A": 3.15, "Voronoi_volume_A3": 17.6, "Bader_charge_e": 1.97}, "top_over_its_two_ends_eV": {"r²SCAN": [2.7, 1.63]}, "top_over_the_lowest_form_eV": {"r²SCAN": 2.7}}, {"hop": 3, "between_forms": ["C", "E"], "atoms_that_move_A": [["Sn", 2.81]], "Sn_at_the_top": {"height_A": 1.24, "neighbours_A": {"Rh": [2.43, 2.45, 2.45, 2.51]}, "next_atom_beyond_those_A": 3.06, "Voronoi_volume_A3": 18.8, "Bader_charge_e": 0.81}, "top_over_its_two_ends_eV": {"r²SCAN": [2.17, 1.4]}, "top_over_the_lowest_form_eV": {"r²SCAN": 2.77}}, {"hop": 4, "between_forms": ["F", "E"], "atoms_that_move_A": [["Al", 2.91]], "Al_at_the_top": {"height_A": 1.26, "neighbours_A": {"Rh": [2.31, 2.31, 2.31, 2.34]}, "next_atom_beyond_those_A": 3.2, "Voronoi_volume_A3": 17.8, "Bader_charge_e": 2.0}, "top_over_its_two_ends_eV": {"r²SCAN": [1.69, 1.76]}, "top_over_the_lowest_form_eV": {"r²SCAN": 3.13}}], "lowest_route_along_[1-10]": {"hops_in_a_repeat": 6, "repeat_A": {"[1-10]": 4.21, "[11-1]": 0.0}, "highest_hop": 2, "migration_barrier_eV": {"r²SCAN": 2.7, "PBEsol": 2.66, "RPBE": 2.44}}, "lowest_route_along_[11-1]": {"hops_in_a_repeat": 11, "repeat_A": {"[1-10]": 0.0, "[11-1]": 5.16}, "highest_hop": 4, "migration_barrier_eV": {"r²SCAN": 3.13, "PBEsol": 3.11, "RPBE": 2.81}}}], "result": {"in the perfect crystal": {"migration_barrier_eV": {"r²SCAN": 2.49, "PBEsol": 2.36, "RPBE": 2.1}}, "along [1-10]": {"migration_barrier_eV": {"r²SCAN": 2.7, "PBEsol": 2.66, "RPBE": 2.44}}, "along [11-1]": {"migration_barrier_eV": {"r²SCAN": 3.13, "PBEsol": 3.11, "RPBE": 2.81}}, "segregation_energy_eV_negative_if_bound": {"r²SCAN": -0.78, "PBEsol": -0.78, "RPBE": -0.73}, "easiest_top_over_the_lowest_state_in_the_perfect_crystal_eV": {"r²SCAN": 1.92, "PBEsol": 1.88, "RPBE": 1.71}, "easiest_direction_less_the_perfect_crystal_eV": {"r²SCAN": 0.22, "PBEsol": 0.3, "RPBE": 0.34}, "agreement": "The methods agree on the sign. In r²SCAN, PBEsol and RPBE the migration barrier is higher along the boundary. They span 0.12 eV, or 35% of the largest.", "with_the_segregation_energy_counted": {"about": "That difference plus the segregation energy is the change in the activation energy of the flux that this defect carries, while it's dilute and in equilibrium with the perfect crystal. A strongly bound one soon fills its sites, and then gains less. Another defect may carry more.", "easiest_direction_less_the_perfect_crystal_eV": {"r²SCAN": -0.57, "PBEsol": -0.48, "RPBE": -0.39}, "agreement": "The methods agree on the sign. In r²SCAN, PBEsol and RPBE that flux has a lower activation energy along the boundary. They span 0.18 eV, or 32% of the largest."}, "log10_rates": {"about": "The common logarithm of (kT/h) exp(−E/kT), per second, with that migration barrier as E. The prefactor is assumed, and entropies and correlation are left out, so it may be off by a few powers of ten. It's for a defect that is already there.", "at_100_C": {"easiest direction": {"r²SCAN": -23.6, "PBEsol": -23.0, "RPBE": -20.1, "spread": 3.5}, "perfect crystal": {"r²SCAN": -20.7, "PBEsol": -19.0, "RPBE": -15.5, "spread": 5.2}}, "at_400_C": {"easiest direction": {"r²SCAN": -7.1, "PBEsol": -6.8, "RPBE": -5.1, "spread": 2.0}, "perfect crystal": {"r²SCAN": -5.5, "PBEsol": -4.5, "RPBE": -2.6, "spread": 2.9}}}}, "structures": {"of": "Sn in place of Al, with one Al vacancy, at the boundary, relaxed in r²SCAN", "cell_A": [[8.4246, 5.159, 0.0], [-8.4246, 5.159, 0.0], [0.0, 0.0, 29.5467]], "boundary_at_z_A": 14.77, "symbols": "Rh Rh Rh Rh Rh Rh Rh Rh Rh Rh Rh Rh Al Al Al Al Al Al Al Al Al Al Al Al Rh Rh Rh Rh Rh Rh Rh Rh Rh Rh Rh Rh Rh Rh Rh Rh Rh Rh Rh Rh Rh Rh Rh Rh Rh Rh Rh Rh Rh Rh Rh Rh Rh Rh Rh Rh Rh Rh Rh Rh Rh Rh Rh Rh Rh Rh Rh Rh Rh Rh Rh Rh Rh Rh Rh Rh Rh Rh Rh Rh Rh Rh Rh Rh Rh Rh Rh Rh Rh Rh Rh Rh Rh Rh Rh Rh Rh Rh Rh Rh Rh Rh Rh Rh Al Al Al Al Al Al Al Al Al Al Al Al Al Al Al Al Al Al Al Al Al Al Al Al Al Al Al Al Al Al Al Al Al Al Al Al Al Al Al Al Al Al Al Al Al Al Al Al Al Al Al Al Al Al Al Al Al Al Al Al Al Al Al Al Al Al Al Al Al Al Al Al Al Al Al Al Al Al Al Al Al Al Sn", "lowest_form_A": [[-2.11, 7.79, 0.0], [-4.21, 9.49, 1.37], [-4.21, 9.49, 28.17], [2.11, 2.63, 0.0], [0.0, 4.33, 1.37], [0.0, 4.33, 28.17], [2.11, 7.79, 0.0], [0.0, 9.49, 1.37], [0.0, 9.49, 28.17], [6.32, 7.79, 0.0], [4.21, 9.49, 1.37], [4.21, 9.49, 28.17], [-2.11, 5.2, 0.0], [-4.21, 6.93, 1.34], [-4.21, 6.93, 28.21], [2.11, 0.04, 0.0], [0.0, 1.77, 1.34], [0.0, 1.77, 28.21], [2.11, 5.2, 0.0], [0.0, 6.93, 1.34], [0.0, 6.93, 28.21], [6.32, 5.2, 0.0], [4.21, 6.93, 1.34], [4.21, 6.93, 28.21], [-2.1, 6.05, 2.51], [-4.21, 7.75, 3.78], [-2.1, 9.47, 4.96], [-4.21, 6.02, 6.19], [-2.1, 7.74, 7.4], [-4.21, 9.46, 8.61], [-2.09, 6.01, 9.82], [-4.2, 7.72, 11.02], [-2.11, 9.42, 12.29], [-4.2, 5.97, 13.4], [-1.91, 7.66, 14.78], [-4.2, 6.01, 16.13], [-2.09, 9.44, 17.28], [-4.21, 7.72, 18.54], [-2.09, 6.0, 19.72], [-4.21, 9.47, 20.94], [-2.1, 7.74, 22.15], [-4.21, 6.02, 23.36], [-2.1, 9.47, 24.59], [-4.21, 7.75, 25.77], [-2.11, 6.06, 27.03], [2.11, 0.9, 2.51], [0.0, 2.59, 3.78], [2.11, 4.31, 4.96], [0.0, 0.86, 6.18], [2.11, 2.58, 7.4], [0.01, 4.3, 8.6], [2.1, 0.85, 9.82], [0.01, 2.56, 11.0], [2.13, 4.26, 12.29], [0.0, 0.84, 13.4], [1.92, 2.5, 14.78], [0.02, 0.86, 16.16], [2.1, 4.28, 17.28], [-0.0, 2.56, 18.55], [2.1, 0.85, 19.72], [0.01, 4.3, 20.95], [2.11, 2.58, 22.15], [0.0, 0.86, 23.37], [2.11, 4.31, 24.59], [0.0, 2.59, 25.77], [2.11, 0.9, 27.03], [2.11, 6.05, 2.51], [0.0, 7.75, 3.78], [2.11, 9.47, 4.96], [0.0, 6.02, 6.18], [2.11, 7.74, 7.39], [0.0, 9.46, 8.6], [2.12, 6.01, 9.83], [0.01, 7.72, 11.0], [2.11, 9.43, 12.26], [0.02, 6.0, 13.4], [2.11, 7.71, 14.77], [-0.0, 6.02, 16.16], [2.11, 9.44, 17.29], [0.02, 7.72, 18.55], [2.12, 6.01, 19.73], [0.0, 9.46, 20.95], [2.11, 7.74, 22.16], [0.0, 6.02, 23.37], [2.11, 9.47, 24.59], [0.0, 7.75, 25.77], [2.11, 6.05, 27.04], [6.32, 6.05, 2.51], [4.21, 7.75, 3.78], [6.32, 9.47, 4.96], [4.22, 6.02, 6.18], [6.32, 7.74, 7.39], [4.22, 9.46, 8.6], [6.32, 6.01, 9.83], [4.22, 7.73, 11.0], [6.32, 9.43, 12.26], [4.22, 6.02, 13.4], [6.32, 7.71, 14.78], [4.22, 6.02, 16.12], [6.32, 9.44, 17.29], [4.22, 7.73, 18.54], [6.31, 6.01, 19.73], [4.22, 9.46, 20.94], [6.32, 7.74, 22.16], [4.22, 6.02, 23.37], [6.32, 9.47, 24.59], [4.21, 7.75, 25.77], [6.32, 6.06, 27.04], [-2.11, 8.62, 2.48], [-4.21, 5.18, 3.73], [-2.1, 6.89, 4.95], [-4.21, 8.6, 6.18], [-2.1, 5.16, 7.39], [-4.21, 6.88, 8.63], [-2.11, 8.59, 9.85], [-4.21, 10.29, 11.06], [-2.1, 6.86, 12.29], [-2.01, 10.31, 14.83], [-2.13, 6.9, 17.25], [-4.21, 10.27, 18.44], [-2.11, 8.59, 19.7], [-4.21, 6.88, 20.91], [-2.1, 5.16, 22.15], [-4.21, 8.61, 23.36], [-2.1, 6.89, 24.59], [-4.21, 5.18, 25.81], [-2.11, 8.62, 27.06], [2.11, 3.46, 2.48], [0.0, 0.02, 3.73], [2.11, 1.73, 4.95], [0.0, 3.45, 6.18], [2.11, 0.0, 7.39], [0.0, 1.71, 8.6], [2.12, 3.43, 9.85], [0.02, 5.14, 11.06], [2.11, 1.7, 12.29], [-0.02, 3.41, 13.43], [2.03, 5.15, 14.83], [-0.02, 3.43, 16.13], [2.15, 1.75, 17.25], [0.03, 5.14, 18.49], [2.12, 3.43, 19.7], [0.0, 1.71, 20.94], [2.11, 0.0, 22.15], [0.0, 3.45, 23.36], [2.11, 1.73, 24.59], [0.0, 0.02, 25.82], [2.11, 3.46, 27.06], [2.11, 8.62, 2.48], [0.0, 5.18, 3.73], [2.11, 6.88, 4.95], [0.0, 8.6, 6.18], [2.11, 5.16, 7.39], [0.01, 6.87, 8.6], [2.11, 8.59, 9.83], [-0.01, 10.29, 11.06], [2.12, 6.86, 12.3], [0.03, 8.57, 13.43], [2.12, 10.28, 14.78], [0.03, 8.58, 16.13], [2.12, 6.86, 17.25], [-0.02, 10.3, 18.49], [2.11, 8.59, 19.71], [0.01, 6.87, 20.94], [2.11, 5.16, 22.15], [0.0, 8.61, 23.36], [2.11, 6.89, 24.6], [0.0, 5.18, 25.82], [2.11, 8.62, 27.06], [6.32, 8.62, 2.48], [4.21, 5.18, 3.73], [6.32, 6.88, 4.95], [4.22, 8.61, 6.18], [6.32, 5.16, 7.39], [4.22, 6.87, 8.6], [6.32, 8.59, 9.83], [4.22, 10.31, 11.04], [6.32, 6.86, 12.3], [4.22, 8.56, 13.44], [6.33, 10.28, 14.78], [4.22, 8.57, 16.12], [6.31, 6.86, 17.25], [4.22, 10.32, 18.49], [6.32, 8.59, 19.71], [4.22, 6.87, 20.94], [6.32, 5.16, 22.15], [4.22, 8.61, 23.36], [6.32, 6.89, 24.6], [4.21, 5.18, 25.82], [6.32, 8.62, 27.06], [-4.21, 8.59, 14.06]], "top_of_the_easiest_route_A": [[-2.11, 7.79, 0.0], [-4.21, 9.49, 1.37], [-4.21, 9.49, 28.17], [2.11, 2.63, 0.0], [0.0, 4.33, 1.37], [0.0, 4.33, 28.17], [2.11, 7.79, 0.0], [0.0, 9.49, 1.37], [0.0, 9.49, 28.17], [6.32, 7.79, 0.0], [4.21, 9.49, 1.37], [4.21, 9.49, 28.17], [-2.11, 5.2, 0.0], [-4.21, 6.93, 1.34], [-4.21, 6.93, 28.21], [2.11, 0.04, 0.0], [0.0, 1.77, 1.34], [0.0, 1.77, 28.21], [2.11, 5.2, 0.0], [0.0, 6.93, 1.34], [0.0, 6.93, 28.21], [6.32, 5.2, 0.0], [4.21, 6.93, 1.34], [4.21, 6.93, 28.21], [-2.11, 6.04, 2.51], [-4.22, 7.73, 3.77], [-2.11, 9.44, 4.95], [-4.22, 5.98, 6.17], [-2.11, 7.69, 7.38], [-4.22, 9.4, 8.59], [-2.11, 5.94, 9.8], [-4.23, 7.62, 10.95], [-2.1, 9.34, 12.2], [-4.22, 5.77, 13.39], [-1.99, 7.59, 14.74], [-4.2, 6.11, 16.14], [-2.0, 9.52, 17.46], [-4.19, 7.8, 18.55], [-2.08, 6.07, 19.74], [-4.2, 9.53, 20.97], [-2.09, 7.79, 22.18], [-4.2, 6.07, 23.38], [-2.1, 9.5, 24.6], [-4.21, 7.78, 25.78], [-2.1, 6.07, 27.04], [2.1, 0.88, 2.51], [-0.0, 2.57, 3.77], [2.1, 4.28, 4.95], [-0.01, 0.82, 6.17], [2.1, 2.53, 7.38], [-0.01, 4.24, 8.59], [2.09, 0.78, 9.81], [-0.02, 2.49, 10.99], [2.06, 4.2, 12.22], [-0.01, 0.75, 13.43], [1.96, 2.5, 14.75], [0.03, 0.9, 16.17], [2.14, 4.34, 17.28], [0.02, 2.64, 18.57], [2.13, 0.92, 19.74], [0.02, 4.36, 20.96], [2.12, 2.63, 22.17], [0.01, 0.9, 23.38], [2.12, 4.34, 24.6], [0.01, 2.62, 25.78], [2.11, 0.91, 27.04], [2.1, 6.04, 2.51], [-0.0, 7.73, 3.77], [2.1, 9.44, 4.95], [-0.0, 5.98, 6.17], [2.1, 7.69, 7.38], [-0.01, 9.4, 8.59], [2.1, 5.94, 9.81], [0.0, 7.64, 10.99], [2.1, 9.33, 12.24], [0.01, 5.92, 13.4], [2.07, 7.7, 14.77], [0.0, 6.06, 16.16], [2.12, 9.5, 17.3], [0.02, 7.79, 18.57], [2.13, 6.07, 19.75], [0.02, 9.52, 20.97], [2.12, 7.79, 22.18], [0.01, 6.06, 23.38], [2.12, 9.5, 24.6], [0.01, 7.77, 25.78], [2.11, 6.07, 27.04], [6.32, 6.04, 2.51], [4.21, 7.73, 3.77], [6.31, 9.44, 4.95], [4.21, 5.98, 6.17], [6.31, 7.69, 7.38], [4.2, 9.39, 8.59], [6.31, 5.95, 9.81], [4.21, 7.64, 11.01], [6.32, 9.34, 12.23], [4.21, 5.87, 13.46], [6.32, 7.7, 14.8], [4.14, 6.29, 16.23], [6.34, 9.51, 17.31], [4.23, 7.84, 18.59], [6.34, 6.09, 19.77], [4.23, 9.53, 20.97], [6.33, 7.8, 22.18], [4.22, 6.06, 23.38], [6.33, 9.51, 24.6], [4.22, 7.78, 25.78], [6.32, 6.07, 27.04], [-2.11, 8.61, 2.48], [-4.22, 5.15, 3.72], [-2.11, 6.85, 4.94], [-4.22, 8.56, 6.17], [-2.11, 5.11, 7.38], [-4.22, 6.8, 8.57], [-2.11, 8.53, 9.83], [-4.22, 10.24, 11.04], [-2.08, 6.75, 12.26], [-3.37, 9.44, 15.59], [-2.11, 6.96, 17.26], [-4.2, 10.37, 18.49], [-2.1, 8.64, 19.77], [-4.19, 6.94, 20.93], [-2.09, 5.21, 22.16], [-4.2, 8.65, 23.38], [-2.1, 6.92, 24.61], [-4.21, 5.2, 25.82], [-2.1, 8.63, 27.07], [2.1, 3.45, 2.48], [-0.0, -0.0, 3.72], [2.1, 1.69, 4.94], [-0.01, 3.4, 6.17], [2.1, -0.05, 7.38], [-0.01, 1.65, 8.59], [2.09, 3.36, 9.82], [-0.01, 5.07, 11.03], [2.03, 1.58, 12.28], [-0.04, 3.32, 13.43], [2.1, 5.12, 14.84], [0.01, 3.46, 16.12], [2.13, 1.8, 17.24], [0.05, 5.2, 18.5], [2.13, 3.5, 19.71], [0.02, 1.78, 20.96], [2.12, 0.06, 22.16], [0.01, 3.49, 23.38], [2.12, 1.76, 24.6], [0.01, 0.04, 25.82], [2.11, 3.47, 27.07], [2.1, 8.61, 2.48], [-0.0, 5.16, 3.72], [2.1, 6.85, 4.94], [-0.0, 8.56, 6.17], [2.1, 5.11, 7.38], [-0.0, 6.81, 8.59], [2.1, 8.52, 9.82], [-0.01, 10.22, 11.05], [2.12, 6.78, 12.31], [-0.0, 8.5, 13.42], [2.09, 10.27, 14.78], [-0.02, 8.66, 16.09], [2.06, 6.94, 17.3], [0.06, 10.4, 18.53], [2.13, 8.66, 19.74], [0.02, 6.93, 20.96], [2.12, 5.21, 22.17], [0.01, 8.65, 23.38], [2.12, 6.92, 24.61], [0.01, 5.2, 25.82], [2.11, 8.63, 27.07], [6.32, 8.61, 2.48], [4.21, 5.15, 3.73], [6.31, 6.85, 4.94], [4.21, 8.56, 6.17], [6.31, 5.11, 7.39], [4.21, 6.81, 8.59], [6.31, 8.52, 9.82], [4.2, 10.2, 11.02], [6.31, 6.76, 12.34], [4.21, 8.4, 13.45], [6.34, 10.22, 14.78], [4.23, 8.77, 16.11], [6.34, 6.93, 17.26], [4.23, 10.4, 18.5], [6.34, 8.66, 19.73], [4.23, 6.94, 20.96], [6.33, 5.21, 22.17], [4.22, 8.65, 23.38], [6.33, 6.92, 24.61], [4.22, 5.2, 25.82], [6.32, 8.63, 27.07], [-4.26, 8.34, 13.48]]}, "run_times": ["search for forms and paths on the learned potential PET-MAD (191 atoms): 1,161 s on 16 vCPUs (Intel Xeon).", "r²SCAN relaxations of forms, paths and saddles in the DFT code, 9 runs (191 atoms): 10 to 87 s each on one H100.", "force constants on the learned potential PET-MAD, from which DFT's optimiser starts, 8 runs (191 atoms): 40 to 246 s each on 8 vCPUs (AMD EPYC, Intel Xeon).", "search for forms and paths on the learned potential PET-MAD, 9 runs (127 to 191 atoms): 4 to 146 s each on 8 vCPUs (AMD EPYC, Intel Xeon).", "r²SCAN single point, with a search for lower electronic states, in the DFT code, 12 runs (127 to 191 atoms): 33 to 61 s each on one H100.", "PBEsol stresses of the perfect crystal, for its lattice, in the DFT code (2 atoms): 10 s on 16 vCPUs (AMD EPYC).", "PBEsol single point, with a search for lower electronic states, in the DFT code, 5 runs (127 to 191 atoms): 21 to 28 s each on one H100.", "RPBE stresses of the perfect crystal, for its lattice, in the DFT code (2 atoms): 8 s on 16 vCPUs (AMD EPYC).", "RPBE single point, with a search for lower electronic states, in the DFT code, 5 runs (127 to 191 atoms): 18 to 24 s each on one H100.", "r²SCAN single point, with a search for lower electronic states, in the DFT code, 2 runs (128 to 192 atoms): 207 to 923 s each on 16 vCPUs (AMD EPYC).", "PBEsol single point, with a search for lower electronic states, in the DFT code, 2 runs (128 to 192 atoms): 87 to 437 s each on 16 vCPUs (AMD EPYC).", "RPBE single point, with a search for lower electronic states, in the DFT code, 2 runs (128 to 192 atoms): 80 to 378 s each on 16 vCPUs (AMD EPYC).", "r²SCAN relaxations of forms, paths and saddles in the DFT code, 4 runs (127 atoms): 294 to 401 s each on 8 vCPUs (AMD EPYC 9755)."]}